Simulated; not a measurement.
{"formula": "Ba6YCu3O11", "space_group": "Cm", "property": "magnetic ground state among collinear orders", "method": {"name": "r²SCAN", "program": "dft", "known_error": "On insulators without a U in our tests, it told rightly whether a magnet has a net moment or is an antiferromagnet in 124 of 135, missed measured ordered moments by 0.4 μB on average, and gave an order to 9 of 22 that really have none. Its competing phases and elements may have used one too. Put on one zero, their energies agreed within 0.13 meV per atom in nine of ten, but about one magnetic run in fifty ended in another state."}, "notes": ["The moments are spins alone, and a site's is that within a sphere whose radius is about 0.4 of its atom's shortest bond.", "A label such as Cu1 counts that element's sites, in the structure's order."], "caution": "Some of these results are doubtful; see the notes after them.", "values": {"magnetic_order": "antiferromagnetic", "kind_of_order_is_decided_in_this_method": true, "net_moment_μB_per_formula_unit": 0.0, "site_moments_μB": {"Cu1": [0.5, -0.5], "Cu2": [0.05, -0.05], "Cu3": [0.13, -0.13], "O1": [0.22, -0.22], "O3": [0.06, -0.06], "O4": [0.06, -0.06], "O7": [0.04, -0.04]}, "list_of_orders": [{"order": "spins opposed in all of the Cu1–Cu1 pairs at 4.04 Å, all of the Cu3–Cu3 pairs at 4.04 Å, half of the Cu1–Cu3 pairs at 6.05 Å and half at 6.99 Å", "energy_meV_per_magnetic_atom": -8.1}, {"order": "spins opposed in none of the Cu1–Cu1 pairs at 4.04 Å, none of the Cu3–Cu3 pairs at 4.04 Å, half of the Cu1–Cu3 pairs at 6.05 Å and all at 6.99 Å", "energy_meV_per_magnetic_atom": -5.1}, {"order": "spins opposed in none of the Cu1–Cu1 pairs at 4.04 Å, none of the Cu3–Cu3 pairs at 4.04 Å, half of the Cu1–Cu3 pairs at 6.05 Å and none at 6.99 Å", "energy_meV_per_magnetic_atom": -4.6}, {"order": "the ground state's order (spins opposed in all of the Cu1–Cu1 pairs at 4.04 Å)", "energy_meV_per_magnetic_atom": -3.4}, {"order": "parallel spins", "energy_meV_per_magnetic_atom": 0}]}, "structure": {"cell": {"a": 22.136, "b": 4.038, "c": 8.074, "beta": 100.5}, "sites": [["Ba", "2a", 0, 0, 0], ["Ba", "2a", 0.0003, 0, 0.4938], ["Ba", "2a", 0.1802, 0, 0.087], ["Ba", "2a", 0.1797, 0, 0.5863], ["Ba", "2a", 0.8083, 0, 0.4003], ["Ba", "2a", 0.8084, 0, 0.9014], ["Y", "2a", 0.401, 0, 0.697], ["Cu", "2a", 0.3906, 0, 0.192], ["Cu", "2a", 0.5971, 0, 0.295], ["Cu", "2a", 0.5974, 0, 0.7957], ["O", "2a", 0.3002, 0, 0.1468], ["O", "2a", 0.2976, 0, 0.6456], ["O", "2a", 0.3989, 0, 0.4187], ["O", "2a", 0.3989, 0, 0.9736], ["O", "2a", 0.5132, 0, 0.2531], ["O", "2a", 0.5141, 0, 0.754], ["O", "2a", 0.5966, 0, 0.0457], ["O", "2a", 0.5962, 0, 0.5441], ["O", "2a", 0.684, 0, 0.8402], ["O", "2a", 0.6842, 0, 0.3372], ["O", "2a", 0.92, 0, 0.7071]], "relaxed_in": "r²SCAN", "starting_structure": "a calculated one from the Alexandria database"}, "ground_state": {"method": "r²SCAN", "program": "dft", "energy_above_hull_meV_per_atom": 47}, "notes_on_the_results": {"notes": ["By their coarse meshes of k-points, the list's energies can be several meV off.", "Spins are opposed in all of the Cu1–Cu1 pairs at 4.04 Å. The spins form alternating (1 1 −1) layers, 3.6 Å apart.", "This is the lowest state found from 14 collinear starts. The list's distances and energies, per magnetic atom, are from rougher runs with fewer k-points, on the structure relaxed from parallel spins. With the full k-points, and relaxed only where that promised a gain, this state lies 6.0 meV per magnetic atom below parallel spins. Relaxing this order promised next to no gain, so its structure is the one to which the parallel start relaxed. The order that is lowest in the list has no final run to set against this one, so the pattern of the opposed spins is in doubt. The list leaves out further states, from +2.6 up. The atoms that count as magnetic here are 1/3 of the Cu.", "Without a U, the gap in r²SCAN of a compound with moments on an open d shell can be several times too narrow."]}}